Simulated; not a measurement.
{"formula": "C20H12Cd3N14S6", "space_group": "P-1", "property": "surface energy and band edges", "of": {"face": "(1 1 -1)", "termination": "S, with S at 0.13 Å and HS at 0.37 Å beneath it as cut"}, "method": {"name": "r²SCAN+rVV10 on a slab, with HSE06 for the band edges that are marked so", "program": "dft", "known_error": "In our tests on ten faces, ionisation energies were on average 0.4 eV off in HSE06 and 0.8 in r²SCAN, and up to 1.1 and 1.7 too low (MgO), and seven faces' affinities 0.3 and 0.4 eV off on average, and up to 0.9 and 1.2; the surface energy is untested."}, "notes": ["Layers, chains or molecules can stay where the learned potential left them, with forces under the limit, so the outer atoms' moves are unsure.", "The cut breaks no bond between nearest neighbours.", "The slab is bare and stoichiometric. A learned potential (PET-OMat) chose its cut and starting positions, from which r²SCAN+rVV10 relaxed it, with its middle held. A reconstruction may have been missed.", "The remaining notes are on the crystal's structure and ground state.", "The gap in r²SCAN+rVV10 is typically 20 to 30% too narrow, by our tests."], "values": {"surface_energy_J_per_m2": 0.12, "cleavage_energy_meV_per_A2": 15.2, "ionisation_energy_eV": 6.43, "electron_affinity_eV": 3.98, "ionisation_energy_hse06_eV": 6.86, "electron_affinity_hse06_eV": 3.59, "gap_at_face_eV": 2.45, "tensile_surface_stress_averaged_over_directions_N_per_m": 0.1, "outer_atoms_move_out_from_slab_middle_A": {"S": 0.0}}, "structure": {"cell": {"a": 6.865, "b": 8.427, "c": 13.747, "alpha": 86.9, "beta": 84.67, "gamma": 68.71}, "sites": [["Cd", "1a", 0, 0, 0], ["Cd", "2i", 0.1453, 0.5354, 0.6832], ["C", "2i", -0.0108, 0.7001, 0.4666], ["C", "2i", 0.1081, 0.3028, 0.1049], ["C", "2i", 0.2578, 0.8514, 0.7804], ["C", "2i", 0.2791, 0.8659, 0.1889], ["C", "2i", 0.3175, 0.9222, 0.3983], ["C", "2i", 0.3546, 0.8778, 0.4941], ["C", "2i", 0.3897, 0.3876, 0.8907], ["C", "2i", 0.4405, 0.7621, 0.2444], ["C", "2i", 0.4521, 0.7146, 0.0534], ["C", "2i", 0.5038, 0.2917, 0.5076], ["N", "2i", -0.0018, 0.6784, 0.5513], ["N", "2i", 0.047, 0.2379, 0.0472], ["N", "2i", 0.2375, 0.7519, 0.7297], ["N", "2i", 0.2872, 0.8398, 0.0942], ["N", "2i", 0.3967, 0.3639, 0.7952], ["N", "2i", 0.4342, 0.7837, 0.3443], ["N", "2i", 0.4564, 0.3493, 0.598], ["H", "2i", 0.1438, 0.9667, 0.2212], ["H", "2i", 0.2207, 0.0401, 0.3653], ["H", "2i", 0.2556, 0.49, 0.9228], ["H", "2i", 0.2885, 0.9561, 0.557], ["H", "2i", 0.4348, 0.3743, 0.4474], ["H", "2i", 0.4572, 0.6977, 0.9755], ["S", "2i", 0.0309, 0.2622, 0.6502], ["S", "2i", 0.1868, 0.4003, 0.1835], ["S", "2i", 0.283, 0.994, 0.849]], "relaxed_in": "r²SCAN+rVV10", "starting_structure": "a measured one from the Crystallography Open Database", "slab": {"atoms": 165, "thickness_A": 16.3, "surface_cell": {"a": 8.72, "b": 15.93, "gamma": 101.9}}}, "ground_state": {"method": "r²SCAN+rVV10", "program": "dft", "energy_above_hull_meV_per_atom": 275, "magnetic_order": "none"}, "run_times": {"this_property": ["The learned potential PET-OMat, first guess at the structure, which DFT may not use (55 atoms): 40 s on 4 vCPUs (AMD EPYC).", "The learned potential PET-OMat, screening and relaxations of candidate slabs, 4 runs: from 4.5 min (at most 128 atoms, 1 face) to 17 min (at most 128 atoms, 10 faces) on 16 vCPUs, summing to 36 min.", "r²SCAN+rVV10 relaxation in a fixed cell, 6 runs (cell with vacuum): from 70 s (110 atoms, 4 k-points, 11 steps) to 3.1 min (165 atoms, 4 k-points, 16 steps) on 16 vCPUs (AMD EPYC), summing to 12 min.", "r²SCAN+rVV10 single point, 12 runs: from 11 s (55 atoms, 18 k-points) to 66 s (165 atoms, 6 k-points, cell with vacuum) on 16 vCPUs, summing to 5.8 min.", "r²SCAN+rVV10 single point with band energies, 5 runs: from 10 s (55 atoms, 12 k-points, bands at 1 k-point) to 2.5 min (165 atoms, 6 k-points, bands at 17 k-points, cell with vacuum) on 16 vCPUs (AMD EPYC), summing to 6.3 min.", "HSE06 single point with band energies (55 atoms, 12 k-points, bands at 2 k-points): 36 s on 32 vCPUs (AMD EPYC).", "HSE06 single point, 3 runs (cell with vacuum): from 53 s (55 atoms, 4 k-points) to 99 s (110 atoms, 2 k-points) on 16 vCPUs (AMD EPYC), summing to 4.0 min.", "Together these used 17 vCPU-hours.", "These runs were for 3 cuts of its faces together."]}}